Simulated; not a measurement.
{"formula": "SiC", "crystal": "4H-SiC", "space_group": "P6_3mc", "property": "how much a point defect lowers the lattice thermal conductivity", "of": {"defect": "Ta on C's site", "site": "2a (0, 0, 0.1874)", "charge": 2, "unpaired_electrons": 1, "guest's_distance_from_that_site_in_r²SCAN_Å": 0.94, "masses_amu": {"Ta": 180.9, "C": 12.0}, "1e20_per_cm3_as_percent_of_the_atoms": 0.1}, "series": ["Defects on C's site in 4H-SiC, at a charge of +2, as scatterers of heat", "Ta on C's site in 4H-SiC, at each charge, as a scatterer of heat", "Ta on C's site in different crystals, at a charge of +2, as a scatterer of heat"], "method": {"programs": "VASP 6.6.1 for the forces, phono3py 4.13 for three-phonon scattering and the Boltzmann equation, FourPhonon 1.3 for four-phonon scattering, and our own scripts for the sum over the three lowest branches, isotope scattering (by Tamura's formula), relaxations, force constants and T-matrix", "steps": ["The defect's spin and starting structure were taken from a separate search of ours in VASP, among several structures. By that search's energies in r²SCAN, set against HSE06's band edges, this is its stable charge for Fermi levels from 0.51 to 1.36 eV above the valence-band top, in a gap of 3.14 eV.", "It was relaxed in r²SCAN in supercells of 72 and 256 sites, and from r²SCAN's structure in HSE06 and in PBEsol in 72, each at that method's own lattice constants, in a uniform background charge, with its spin held. Since one k-point can distort a defect in the small supercell, r²SCAN relaxed it there with 3 symmetric ones, and the force that one alone then leaves was taken out of the other two methods' relaxations. Its distances and stretching constants are given for the large supercell in r²SCAN, and for the small one in the other two. ", "In each of those, force constants were calculated for the guest and its first neighbours, and for any far-moved or spin-bearing atoms and their neighbours, by moves of ±0.02 Å, with symmetry used for equivalent atoms. In r²SCAN's small supercell that was done for the nearest 21 atoms, out to about the second neighbours, and every method takes the outer ones' part from there. HSE06 and PBEsol take the change from the small supercell to the large one from r²SCAN. Further out, to about 8 Å, the change in the force constants comes from the defect's strain and the pure crystal's third-order constants.", "Each phonon's rate of scattering is the T-matrix's, which holds to all orders for one defect in an endless crystal (after Mingo and others, 2010). It's averaged over the defect's orientations, multiplied by the concentration, and added to the phonon's other rates. A rate that is given for a frequency is a weighted mean over the phonons within about 12% of it, each scaled to it as the fourth power (or within about 20% and as the square, for the pure crystal's). So near a sharp resonance it can be far from the rate at that very frequency. Mass and bonds interfere, so their separate parts don't add up to the whole. A resonance here is a frequency at which one scattering channel's phase shift rises through an odd multiple of π/2, where that channel scatters as strongly as it can. It may be sharp or very broad, and is counted only if the shift goes on by at least 0.1π before it falls back. The shifts are found with the crystal's spectrum smoothed over about 0.2% of its highest frequency, so a resonance that needs a sharper feature of that spectrum, such as a flat band's edge, isn't counted. In 200 tests on coarser grids of frequencies and wavevectors, 96% gave the same result within 3%. In the others the lowest resonance moved by up to 60%, or was found on only one grid.", "The pure crystal was relaxed in each method, at 0 K and with no thermal expansion. HSE06's was relaxed in r²SCAN with the hybrid's change in the forces and stress added, as found in a supercell of 72 atoms.", "Its harmonic force constants come from moving each atom by ±0.02 Å, in r²SCAN in a supercell of 256 atoms. HSE06's and PBEsol's are those, plus the method's own difference from r²SCAN in 72 atoms. Each supercell has one k-point, away from Γ, and a cutoff of 420 eV. The dipoles' long-range part has VASP's Born charges in PBEsol, and the electronic permittivity in r²SCAN from our DFT code. It's multiplied by 1.02 in HSE06 and 0.92 in PBEsol, as fitted to their distant force constants.", "Its third- and fourth-order constants were fitted to the forces in small, randomly shaken supercells, in r²SCAN and in PBEsol. HSE06 has no fit of its own. It takes r²SCAN's, with the third order multiplied by 1.03, the ratio of the two methods' cubic forces in one shaken supercell.", "The conductivity is the lattice's alone, with three-phonon, four-phonon and natural isotope scattering, and is a mean over directions unless one is named. Relaxation times were summed over a mesh of 3,703 wavevectors, except in the three lowest branches, which our own script summed over 6,000 distinct ones that crowd towards Γ. There the three- and four-phonon rates are interpolated, with the three-phonon ones near Γ calculated on meshes two and four times as fine. For longer waves than were calculated, both are taken to fall as the square of the frequency. What the full solution of the Boltzmann equation adds to the relaxation times' result was taken from a mesh of 1,125 wavevectors, and the tunnelling between branches was added."], "known_error": "This method missed our pass mark against measurements at 300 K. For 11 impurities that give few free carriers, r²SCAN's added thermal resistivity is typically off by a factor of 1.6, either way, where the mark was 1.5. The worst three are off by 2.5 to 3, and the conductivity itself typically by 22%. Of 21 pairs of their samples that differ clearly, 15 are in the right order. A twelfth impurity gave no result. It's much worse for dopants that give free carriers. For five in Si, 3C-SiC and GaN, the measured added resistivity is typically four times r²SCAN's, and can be far more, probably because the carriers' own scattering is left out. So these values aren't those of a crystal with that many free carriers. The change in the force constants is cut off beyond the nearest atoms, in every method alike. Against r²SCAN's own forces for a frozen sound wave, on ten dopants, that put the bonds' part of the scattering off by about 10% in the middle of the acoustic band, and by a typical factor of 1.5 (2.7 at worst) at the lowest frequencies tested, either way. Against published calculations of 12 defects, r²SCAN's added resistivity is within 40% for nine. For three shallow dopants it's about two to four times smaller than theirs, which we haven't explained."}, "results": {"r²SCAN": {"mean_conductivity_at_300_K_without_free_carriers_W_per_m_K": {"pure": 412, "1e17 per cm³": 406, "1e18 per cm³": 365, "1e19 per cm³": 237, "1e20 per cm³": 85.3, "1e21 per cm³": 23.0}, "defects_per_cm3_that_lower_it_by": {"a tenth": 8.5e+17, "half": 1.5e+19}, "with_1e20_defects_per_cm3": {"fall_at_300_K_percent": 79, "added_thermal_resistivity_at_300_K_m_K_per_kW": 9.3, "conductivity_at_300_K_with_part_of_the_scattering_W_per_m_K": {"the change of mass alone": 124, "the change of the bonds alone": 169}, "other_conductivities_W_per_m_K": {"across c, at 300 K": {"pure": 438, "with_defects": 87.0}, "along c, at 300 K": {"pure": 360, "with_defects": 81.8}, "at 200 K": {"pure": 898, "with_defects": 119}, "at 400 K": {"pure": 260, "with_defects": 71.0}, "at 600 K": {"pure": 150, "with_defects": 55.8}, "with boundaries that limit free paths to 20 nm, at 300 K": {"pure": 32.1, "with_defects": 19.9}, "with boundaries that limit free paths to 100 nm, at 300 K": {"pure": 93.8, "with_defects": 34.4}, "with boundaries that limit free paths to 1000 nm, at 300 K": {"pure": 233, "with_defects": 47.4}}, "below_which_half_of_the_heat_is_carried_by_relaxation_times_at_300_K": {"frequency_THz": {"pure": 5.1}, "free_path_nm": {"pure": 700}}, "mean_scattering_rates_of_phonons_at_300_K_per_ns": {"2 THz": {"by_the_defects": 7.3, "by_their_mass_alone": 4.1, "by_their_bonds_alone": 0.46, "in_the_pure_crystal": 1.9}, "3 THz": {"by_the_defects": 590, "by_their_mass_alone": 49, "by_their_bonds_alone": 2.6, "in_the_pure_crystal": 6.6}, "4 THz": {"by_the_defects": 270, "by_their_mass_alone": 670, "by_their_bonds_alone": 11, "in_the_pure_crystal": 6.6}, "6 THz": {"by_the_defects": 120, "by_their_mass_alone": 150, "by_their_bonds_alone": 180, "in_the_pure_crystal": 22}, "8 THz": {"by_the_defects": 210, "by_their_mass_alone": 64, "by_their_bonds_alone": 190, "in_the_pure_crystal": 30}, "12 THz": {"by_the_defects": 240, "by_their_mass_alone": 80, "by_their_bonds_alone": 220, "in_the_pure_crystal": 100}}}, "lowest_resonance": {"frequency_THz": 2.9}, "the_guest's_neighbours": [{"to": "1 C", "distance_Å": 2.31, "stretching_constant_eV_per_Å2": 8.1}, {"to": "2 Si", "distance_Å": 2.33, "stretching_constant_eV_per_Å2": 17.0}, {"to": "1 Si", "distance_Å": 2.38, "stretching_constant_eV_per_Å2": 11.9}, {"to": "1 Si", "distance_Å": 2.65, "stretching_constant_eV_per_Å2": 5.7}], "C's_neighbours_in_the_pure_crystal": [{"to": "4 Si", "distance_Å": 1.89, "stretching_constant_eV_per_Å2": 10.1}], "principal_stiffnesses_against_moving_that_atom_alone_eV_per_Å2": {"Ta": [15.8, 23.6, 34.6], "C in the pure crystal": [25.3, 25.3, 25.5]}}, "HSE06": {"mean_conductivity_at_300_K_without_free_carriers_W_per_m_K": {"pure": 454, "1e17 per cm³": 446, "1e18 per cm³": 397, "1e19 per cm³": 252, "1e20 per cm³": 89.1, "1e21 per cm³": 24.0}, "defects_per_cm3_that_lower_it_by": {"a tenth": 7.5e+17, "half": 1.4e+19}, "with_1e20_defects_per_cm3": {"fall_at_300_K_percent": 80, "added_thermal_resistivity_at_300_K_m_K_per_kW": 9.0, "conductivity_at_300_K_with_part_of_the_scattering_W_per_m_K": {"the change of mass alone": 129, "the change of the bonds alone": 181}, "other_conductivities_W_per_m_K": {"across c, at 300 K": {"pure": 482, "with_defects": 90.8}, "along c, at 300 K": {"pure": 396, "with_defects": 85.7}, "at 200 K": {"pure": 973, "with_defects": 123}, "at 400 K": {"pure": 287, "with_defects": 74.4}, "at 600 K": {"pure": 165, "with_defects": 58.6}, "with boundaries that limit free paths to 20 nm, at 300 K": {"pure": 33.0, "with_defects": 20.3}, "with boundaries that limit free paths to 100 nm, at 300 K": {"pure": 98.2, "with_defects": 35.1}, "with boundaries that limit free paths to 1000 nm, at 300 K": {"pure": 251, "with_defects": 48.6}}, "below_which_half_of_the_heat_is_carried_by_relaxation_times_at_300_K": {"frequency_THz": {"pure": 5.1}, "free_path_nm": {"pure": 820}}, "mean_scattering_rates_of_phonons_at_300_K_per_ns": {"2 THz": {"by_the_defects": 6.6, "by_their_mass_alone": 4.1, "by_their_bonds_alone": 0.44, "in_the_pure_crystal": 1.8}, "3 THz": {"by_the_defects": 510, "by_their_mass_alone": 49, "by_their_bonds_alone": 2.5, "in_the_pure_crystal": 6.0}, "4 THz": {"by_the_defects": 260, "by_their_mass_alone": 660, "by_their_bonds_alone": 9.8, "in_the_pure_crystal": 5.9}, "6 THz": {"by_the_defects": 130, "by_their_mass_alone": 150, "by_their_bonds_alone": 170, "in_the_pure_crystal": 20}, "8 THz": {"by_the_defects": 210, "by_their_mass_alone": 64, "by_their_bonds_alone": 200, "in_the_pure_crystal": 30}, "12 THz": {"by_the_defects": 240, "by_their_mass_alone": 80, "by_their_bonds_alone": 220, "in_the_pure_crystal": 91}}}, "lowest_resonance": {"frequency_THz": 3.0}, "the_guest's_neighbours": [{"to": "1 C", "distance_Å": 2.29, "stretching_constant_eV_per_Å2": 8.6}, {"to": "2 Si", "distance_Å": 2.33, "stretching_constant_eV_per_Å2": 17.4}, {"to": "1 Si", "distance_Å": 2.36, "stretching_constant_eV_per_Å2": 12.8}, {"to": "1 Si", "distance_Å": 2.64, "stretching_constant_eV_per_Å2": 5.9}], "C's_neighbours_in_the_pure_crystal": [{"to": "4 Si", "distance_Å": 1.88, "stretching_constant_eV_per_Å2": 10.6}], "principal_stiffnesses_against_moving_that_atom_alone_eV_per_Å2": {"Ta": [16.3, 23.9, 36.0], "C in the pure crystal": [26.1, 26.1, 26.2]}}, "PBEsol": {"mean_conductivity_at_300_K_without_free_carriers_W_per_m_K": {"pure": 415, "1e17 per cm³": 408, "1e18 per cm³": 362, "1e19 per cm³": 227, "1e20 per cm³": 80.1, "1e21 per cm³": 21.9}, "defects_per_cm3_that_lower_it_by": {"a tenth": 7.4e+17, "half": 1.3e+19}, "with_1e20_defects_per_cm3": {"fall_at_300_K_percent": 81, "added_thermal_resistivity_at_300_K_m_K_per_kW": 10, "conductivity_at_300_K_with_part_of_the_scattering_W_per_m_K": {"the change of mass alone": 120, "the change of the bonds alone": 151}, "other_conductivities_W_per_m_K": {"across c, at 300 K": {"pure": 440, "with_defects": 81.7}, "along c, at 300 K": {"pure": 363, "with_defects": 77.1}, "at 200 K": {"pure": 888, "with_defects": 110}, "at 400 K": {"pure": 262, "with_defects": 66.9}, "at 600 K": {"pure": 151, "with_defects": 52.6}, "with boundaries that limit free paths to 20 nm, at 300 K": {"pure": 31.6, "with_defects": 19.3}, "with boundaries that limit free paths to 100 nm, at 300 K": {"pure": 92.0, "with_defects": 32.8}, "with boundaries that limit free paths to 1000 nm, at 300 K": {"pure": 230, "with_defects": 44.5}}, "below_which_half_of_the_heat_is_carried_by_relaxation_times_at_300_K": {"frequency_THz": {"pure": 4.9}, "free_path_nm": {"pure": 850}}, "mean_scattering_rates_of_phonons_at_300_K_per_ns": {"2 THz": {"by_the_defects": 11, "by_their_mass_alone": 5.0, "by_their_bonds_alone": 0.69, "in_the_pure_crystal": 2.2}, "3 THz": {"by_their_mass_alone": 69, "by_their_bonds_alone": 4.2, "in_the_pure_crystal": 6.0}, "4 THz": {"by_the_defects": 250, "by_their_mass_alone": 760, "by_their_bonds_alone": 21, "in_the_pure_crystal": 5.8}, "6 THz": {"by_the_defects": 130, "by_their_mass_alone": 120, "by_their_bonds_alone": 190, "in_the_pure_crystal": 23}, "8 THz": {"by_the_defects": 210, "by_their_mass_alone": 60, "by_their_bonds_alone": 190, "in_the_pure_crystal": 35}, "12 THz": {"by_the_defects": 240, "by_their_mass_alone": 86, "by_their_bonds_alone": 220, "in_the_pure_crystal": 100}}}, "lowest_resonance": {"frequency_THz": 2.7}, "the_guest's_neighbours": [{"to": "1 C", "distance_Å": 2.28, "stretching_constant_eV_per_Å2": 8.2}, {"to": "2 Si", "distance_Å": 2.34, "stretching_constant_eV_per_Å2": 16.1}, {"to": "1 Si", "distance_Å": 2.36, "stretching_constant_eV_per_Å2": 12.8}, {"to": "1 Si", "distance_Å": 2.66, "stretching_constant_eV_per_Å2": 5.2}], "C's_neighbours_in_the_pure_crystal": [{"to": "4 Si", "distance_Å": 1.89, "stretching_constant_eV_per_Å2": 10.2}], "principal_stiffnesses_against_moving_that_atom_alone_eV_per_Å2": {"Ta": [14.8, 22.0, 33.7], "C in the pure crystal": [24.3, 24.3, 24.3]}}}, "structure": {"host": {"cell_in_Å": {"r²SCAN": {"a": 3.076, "c": 10.071}, "HSE06": {"a": 3.069, "c": 10.048}, "PBEsol": {"a": 3.079, "c": 10.08}}, "sites_in_r²SCAN": [["Si", "2a", 0.0, 0.0, 0.0], ["Si", "2b", 0.3333, 0.6667, 0.25], ["C", "2a", 0.0, 0.0, 0.1874], ["C", "2b", 0.3333, 0.6667, 0.4381]], "starting_structure": "a calculated one from the Alexandria database"}, "the_guest's_place_in_r²SCAN_as_fractions_of_the_cell": [0.878, 0.119, 0.119], "nearby_atoms_in_r²SCAN_in_Å_from_the_guest_with_x_along_a_and_y_in_the_plane_of_a_and_b": [["Ta", 0.0, 0.0, 0.0], ["C", -1.06, 0.61, -1.96], ["Si", 0.69, 1.63, 1.52], ["Si", -1.06, -1.41, 1.52], ["Si", 0.57, -0.33, -2.29], ["C", -2.44, -0.32, 0.65], ["C", -0.94, 2.29, 0.65], ["Si", 2.02, -1.15, 1.27], ["C", 2.1, 0.6, -1.85], ["Si", -0.98, 2.39, -1.25], ["Si", -2.56, -0.34, -1.25], ["C", 0.54, -2.12, -1.85], ["Si", -2.5, 1.45, 1.34], ["C", 2.16, 2.41, 0.7], ["C", -1.0, -3.08, 0.7]]}, "notes": {"on all the methods": ["These values are for this defect alone, spread at random, with no clusters or precipitates. The higher concentrations may be far more than the crystal can dissolve.", "A charged defect comes with free carriers or with other defects that balance its charge, and their own scattering is left out, as is any heat that carriers conduct. For a shallow dopant, the free carriers can scatter more than the dopant does.", "The charge's pull on the ions is included only within the supercell. In 16 tests in r²SCAN, carrying it on to 11 Å by Coulomb's law typically raised the added resistivity by about 10% (from −4 to +21%), so it's probably a little low here, unless other charges screen that pull. The rates at the lowest frequencies typically rose by half, and at most nearly threefold, while some others fell. In 56 more tests it moved the lowest resonance by over 10% in about a tenth, and at most by a factor of two.", "Scattering by the defect's spin, or by its hopping between equivalent distortions, is left out.", "In r²SCAN the guest has moved 0.9 Å off the site of the C that it replaces, so it isn't a plain substitution.", "Spin–orbit coupling is left out.", "In r²SCAN, the added resistivity at 1e20 per cm³ changes by 5.7% without the finest mesh of wavevectors, by relaxation times, and by 2.8% if the second neighbours' own force constants come from the strain alone.", "In the small supercell, one k-point leaves a force of up to 0.16 eV/Å in r²SCAN on the structure that was relaxed with several. So the defect feels its periodic images strongly there, and the other methods' differences from r²SCAN are less sure.", "The pure crystal's own force constants and scattering rates were calculated once beforehand, in 392 core-hours, which the runs below leave out.", "VASP prints its BRMIX warning once in a charged cell's first, rough run, since that starts from neutral atoms' density. That one is harmless."]}, "run_times": ["r²SCAN relaxation in VASP, 3 runs (72 to 256 atoms): 690 to 2,346 s each on 32 vCPUs (AMD EPYC).", "r²SCAN relaxation in VASP (72 atoms): 101 s on 16 vCPUs (AMD EPYC).", "r²SCAN force constants in VASP, 3 runs (72 atoms): 1,173 to 1,894 s each on 16 vCPUs (AMD EPYC, Intel Xeon).", "the change in the force constants, and the supercell's stability, 8 runs: 2 s each on 4 vCPUs (AMD EPYC, Intel Xeon).", "r²SCAN force constants in VASP, 7 runs (256 atoms): 3,142 to 6,540 s each on 32 vCPUs (AMD EPYC, Intel Xeon).", "the T-matrix, and the Boltzmann equation in phono3py, 3 runs: 344 to 394 s each on 16 vCPUs (AMD EPYC, Intel Xeon).", "the scattering's phase shifts, for any resonances, 3 runs: 70 to 95 s each on 16 vCPUs (AMD EPYC, Intel Xeon).", "HSE06 relaxation in VASP (72 atoms): 545 s on 16 vCPUs (Intel Xeon).", "HSE06 single point, with the orbitals' phases, in VASP (72 atoms): 375 s on 16 vCPUs (AMD EPYC).", "HSE06 force constants in VASP, 4 runs (72 atoms): 1,138 to 2,290 s each on 16 vCPUs (AMD EPYC, Intel Xeon).", "PBEsol relaxation in VASP (72 atoms): 130 s on 16 vCPUs (AMD EPYC).", "PBEsol force constants in VASP (72 atoms): 1,209 s on 16 vCPUs (AMD EPYC)."]}